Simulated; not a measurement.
{"formula": "CaTe2O5", "space_group": "P2_1/c", "property": "relaxed structure and ground state", "method": {"name": "B3LYP", "program": "dft", "in_general": "The crystal is relaxed with density functional theory in a plane-wave PAW code, using B3LYP, a hybrid functional that was fitted to molecules, with a fifth of exact exchange, with spin. DFT starts from a learned potential's guess (PET-MAD or PET-OMat) where that lies near the starting structure, and from the starting structure too where the guess goes far. A few collinear magnetic orders are tried wherever a moment survives, and the relaxation keeps the starting symmetry unless such an order lowers it. All this is at 0 K, for perfectly ordered crystals, without zero-point energy, spin–orbit coupling, a Hubbard U or long-range dispersion forces. Here r²SCAN relaxes each crystal first and searches its magnetic orders. B3LYP then relaxes it again on a coarser k-mesh, and its energy is corrected to the usual mesh by the change that r²SCAN shows between the two. In HSE06, where we tested it, that leaves an error of about 2 meV per atom in an insulator, and up to 20 in a metal. Where both functionals give a crystal no moments and a gap of over 0.15 eV, and r²SCAN shows that the coarser mesh displaces its structure, that is corrected in the same way."}, "structure": {"cell": {"a": 9.791, "b": 5.953, "c": 11.118, "beta": 113.34}, "sites": [["Ca", "4e", 0.036, 0.1893, 0.1443], ["Te", "4e", 0.2486, 0.6757, 0.2089], ["Te", "4e", 0.3508, 0.1367, 0.4866], ["O", "4e", 0.1161, 0.6463, 0.5778], ["O", "4e", 0.1226, 0.5253, 0.2713], ["O", "4e", 0.2167, 0.5053, 0.8372], ["O", "4e", 0.2223, 0.087, 0.5906], ["O", "4e", 0.4668, 0.609, 0.0831]], "relaxed_in": "B3LYP", "starting_structure": "a measured one from the Crystallography Open Database", "before_relaxation": {"space_group": "P2_1/c", "cell": {"a": 9.382, "b": 5.709, "c": 11.132, "beta": 115.11}, "sites": [["Ca", "4e", 0.0191, 0.2031, 0.139], ["Te", "4e", 0.264, 0.678, 0.2205], ["Te", "4e", 0.3491, 0.1447, 0.4904], ["O", "4e", 0.1183, 0.6442, 0.5884], ["O", "4e", 0.1455, 0.5105, 0.2882], ["O", "4e", 0.203, 0.5176, 0.8467], ["O", "4e", 0.2264, 0.0903, 0.5982], ["O", "4e", 0.4774, 0.6062, 0.0903]]}}, "values": {"volume_Å3_per_atom": 18.59, "density_g_per_cm3": 4.19, "formation_energy_eV_per_atom": -1.695, "band_gap_eV": 5.35, "least_direct_gap_eV": 5.41, "magnetic_order": "none"}, "measured": ["Measured at an unlisted temperature: a = 9.382 Å, b = 5.709 Å, c = 11.132 Å and β = 115.11° (Weil and Stöger, Acta Crystallographica C, 2008; COD 2016767). The relaxed volume is 10.2% larger. In the measured cell, the relaxed fractional coordinates put every atom within 0.24 Å of its measured place."], "notes_on_the_results": {"notes": ["Relaxed CaTe₂O₅: space group P2_1/c, 32 atoms in the primitive cell, 18.59 Å³ per atom, 4.19 g/cm³", "Neighbours: Ca has 7 O (6 at 2.32 to 2.51 and 1 at 3.14 Å) [1 more O at 3.69 Å]. Te1 has 4 O (3 at 1.85 to 1.99 and 1 at 2.47 Å) [TeO₃ trigonal pyramid]. Te2 has 4 O at 1.86 to 2.22 Å. O1 and O2 have 1 Te at 1.85 to 1.87 Å and 2 Ca at 2.32 to 2.40 Å. O3 has 2 Te at 1.86 and 2.47 Å and 2 Ca at 2.46 and 3.14 Å. O4 has 2 Te at 1.99 and 2.04 Å (123° apart) and 1 Ca at 2.51 Å. O5 has 2 Te at 1.90 and 2.22 Å (104° apart). The shortest Ca–Te distance is 3.47 Å and Ca–Ca 3.75 Å.", "Formation energy: −1.695 eV per atom, from fcc Ca (space group Fm-3m), trigonal Te (space group P3_121) and O₂ molecules.", "Magnetism: no moments.", "r²SCAN had relaxed the crystal to 17.09 Å³ per atom.", "Band gap (B3LYP): 5.35 eV, indirect, from a point near k = (0.5, 0.2, 0) to Γ. The least direct gap is 5.41 eV, at Γ. On this structure r²SCAN's gap is 4.15 eV, and its least direct gap is 4.19 eV. Here k is in the reciprocal axes of the conventional cell."]}, "run_times": {"this_calculation": ["The learned potential PET-MAD, first guess at the structure, which DFT may not use (32 atoms): 17 s on 4 vCPUs (AMD EPYC).", "r²SCAN single point, 3 runs (32 atoms): from 14 s to 29 s (both of those: 80 k-points) on 16 vCPUs, summing to 70 s.", "r²SCAN single point (32 atoms, 9 k-points): 11 s on 4 vCPUs (Intel Xeon).", "r²SCAN relaxation (32 atoms, 16 k-points, 8 steps): 57 s on 16 vCPUs (AMD EPYC).", "B3LYP relaxation (32 atoms, 9 k-points, 8 steps): 93 s on 16 vCPUs (AMD EPYC).", "r²SCAN single point with band energies, 2 runs (32 atoms, 16 k-points): 19 s (bands at 13 k-points) and 23 s (bands at 56 k-points) on 16 vCPUs.", "B3LYP single point with band energies (32 atoms, 12 k-points, bands at 1 k-point): 41 s on 16 vCPUs (AMD EPYC).", "Together these used 83 vCPU-minutes."]}}